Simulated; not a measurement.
{"material": "amorphous Ge₃₄Te₄₅S₂₁", "family": "selector and phase-change alloys", "design": {"base": "Te", "second": "Ge", "second_percent": 34, "third": "S", "third_percent": 21, "fourth": null, "fourth_percent": 0}, "nominal_atomic_percent": {"Ge": 34.0, "S": 21.0, "Te": 45.0}, "method": "A learned potential (a NEP) cooled 6 melts of about 100 atoms (starting temperature 1200 K) at 0.7 K/ps, under 0.3 GPa, and another, PET-MAD, annealed them. r²SCAN+rVV10 then relaxed each glass's atoms and volume at 0 K. The melts were cooled under a load, which was chosen to bring six trial glasses near their measured densities. So fast a quench leaves more disorder than a real glass has, and the composition may really crystallise or unmix. VASP then calculated the cells in r²SCAN+rVV10 at one k-point, without spin. A cell counts as relaxed if no force is over 0.15 eV/Å. A learned potential proposes how the ions follow a strain or a field, and directions in which it slides are pinned. That can leave one cell's modulus a fifth too high. The moduli are Voigt's averages, an upper bound. Neighbours are counted within 0.4 Å of the sum of their covalent radii but not across four-membered rings, and their means are over the atoms. The mean bond length averages each kind of bond's median. The formation energy is from the elements' crystals and molecules, whose runs had their own cutoff and k-meshes, with no correction. The electrons' responses are plain r²SCAN's. The spectrum is of independent electrons on a finer mesh, with the empty bands raised by HSE06's shift. Tauc's line is fitted where α is 100,000 to 400,000 per cm. The index is at 1550 nm, from that spectrum alone. The index leaves out the defects' absorption, below the Tauc gap or under 0.25 eV in r²SCAN. A nearly gapless cell's index can be a fifth from the others'.", "check_against_measurements": {"summary": "Against measurements on chalcogenide films and glasses, this method's mean error, and its root-mean-square error in a change, were: density 3% low and 4% (32 cases, and 1 with no value); Young's modulus 14% low and 20% (32 cases); index 7% high and 11% (18 cases); dielectric constant κ 4% high and 24% (8 cases, and 2 with no value); Tauc gap 22% low and 29% (27 cases). Over amorphous materials of all sorts, they were 1% high and 2% for 50 bond lengths, and 1% high and 13% for 53 coordination numbers. Between like materials the Tauc gap did no better than predicting no change. There were too few cases to judge dielectric constant κ. No formation energy or thermal conductivity was compared.", "properties": {"density": {"bar": "met", "least_change_taken_as_resolved": "10%"}, "Young's modulus": {"bar": "missed, with an error in a change of 20%, against a bar of 13% and 44% for predicting no change", "least_change_taken_as_resolved": "22%"}, "refractive index": {"bar": "missed, with an error in a change of 11%, against a bar of 3.5% and 22% for predicting no change", "least_change_taken_as_resolved": "13%"}, "mean bond length": {"bar": "missed, with an error in a change of 2.7% among films, against a bar of 2% and 22% for predicting no change", "least_change_taken_as_resolved": "4%"}, "mean coordination number": {"bar": "missed, with an error in a change of 13% (15% among films), against a bar of 10% and 69% for predicting no change", "least_change_taken_as_resolved": "17%"}}, "failed": {"Tauc gap, between like materials": "an error in a change of 29%, against a bar of 9% and 24% for predicting no change"}}, "remarks": ["Tauc's line is fitted to the cells' mean r²SCAN spectrum of independent electrons, raised by that much, where α is 100,000 to 400,000 cm⁻¹."], "density_g_per_cm3": {"mean": 4.732, "standard_error": 0.023, "cells": 6}, "youngs_modulus_gpa": {"mean": 21.253, "standard_error": 0.972, "cells": 6}, "refractive_index": {"mean": 3.766, "standard_error": 0.134, "cells": 4}, "static_dielectric_constant": {"mean": 20.624, "standard_error": 1.88, "cells": 4}, "tauc_gap_ev": {"mean": 0.661, "standard_error": 0.09, "cells": 4}, "mean_coordination": {"mean": 2.717, "standard_error": 0.01, "cells": 6}, "mean_bond_length_angstrom": {"mean": 2.534, "standard_error": 0.005, "cells": 6}, "formation_energy_ev_per_atom": {"mean": -0.036, "standard_error": 0.003, "cells": 6}, "reuss_lower_bound_on_youngs_modulus_gpa": 19.208, "neighbours": {"Ge": {"Ge": {"number": 0.373, "median_distance_angstrom": 2.513}, "S": {"number": 1.284, "median_distance_angstrom": 2.259}, "Te": {"number": 2.069, "median_distance_angstrom": 2.641}}, "S": {"Ge": {"number": 2.079, "median_distance_angstrom": 2.259}}, "Te": {"Ge": {"number": 1.563, "median_distance_angstrom": 2.641}, "Te": {"number": 0.689, "median_distance_angstrom": 2.829}}}, "spectrum": {"note": "Near and below the gap it includes the defect states that so fast a quench leaves.", "photon_energy_ev": [0.2, 0.7, 1.2, 1.7, 2.2, 2.7, 3.2, 3.7], "epsilon_2": [0.0, 0.528, 4.934, 7.824, 9.505, 10.318, 10.052, 9.792]}, "notes_on_the_results": {"remarks": ["HSE06's highest filled and lowest empty levels at Γ, which may be a defect's, lie 1.04, 0.66, 0.93, 0.70 eV apart in the cells. It puts the six levels on each side of the gap 0.37 eV further apart, on average, than r²SCAN does.", "The cells' own indices are 3.592, 3.915, 3.485, 4.055, and those cells' mean density is 4.756 g/cm³.", "These cells' mean spectrum absorbs at the index's wavelength (α is about 10,000 cm⁻¹), so that figure is the real part."]}, "run_times": ["melt and quench on a learned NEP in LAMMPS, and an anneal on PET-MAD-S 1.6, 6 runs (100 atoms): 1,249 to 1,639 s each on 4 vCPUs (AMD EPYC).", "r²SCAN+rVV10 relaxation in VASP, 6 runs (100 atoms): 633 to 3,570 s each on 16 vCPUs (AMD EPYC).", "r²SCAN response to a field in VASP, 4 runs (100 atoms): 1,752 to 4,206 s each on 16 vCPUs (AMD EPYC, Intel Xeon).", "r²SCAN+rVV10 force constants in VASP, 4 runs (100 atoms): 494 to 887 s each on 16 vCPUs (AMD EPYC, Intel Xeon).", "r²SCAN+rVV10 elastic constants in VASP, 6 runs (100 atoms): 910 to 1,746 s each on 16 vCPUs (AMD EPYC, Intel Xeon).", "HSE06 levels in VASP, 4 runs (100 atoms): 192 to 328 s each on 16 vCPUs (AMD EPYC, Intel Xeon).", "r²SCAN optical spectrum in VASP, 4 runs (100 atoms): 498 to 1,010 s each on 16 vCPUs (AMD EPYC, Intel Xeon)."]}